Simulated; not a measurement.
{"formula": "C3H10NO5P", "space_group": "P2_1/c", "property": "spin–orbit splittings at the band edges", "method": {"name": "r²SCAN with spin–orbit coupling", "program": "dft", "known_error": "In our tests on 11 semiconductors with no atom heavier than tellurium, r²SCAN's split-off energies were typically 5% under the measured ones (in Carrier and Wei, arXiv:cond-mat/0403409), while its gaps are usually too narrow, and its spin splittings have had only one test against measurement (Sakano et al., arXiv:1205.3005)."}, "notes": ["The bands, and so the gap, were made self-consistent with spin–orbit coupling, with no atom moved.", "The crystal has an inversion, which with time reversal keeps every level twofold, so no band's spins are split.", "Coordinates of k are in the reciprocal axes of the conventional cell.", "The remaining notes are on the crystal's structure and ground state.", "In a crystal of molecules, the gap in r²SCAN+rVV10 was typically 35 to 45% narrower than by G₀W₀ in our tests."], "structure": {"cell": {"a": 6.629, "b": 14.527, "c": 9.502, "beta": 127.55}, "sites": [["C", "4e", 0.0515, 0.1182, 0.1723], ["C", "4e", 0.1231, 0.5483, 0.3302], ["C", "4e", 0.3301, 0.5942, 0.3314], ["H", "4e", 0.0901, 0.0548, 0.6617], ["H", "4e", 0.1153, 0.1713, 0.273], ["H", "4e", 0.1354, 0.5553, 0.8051], ["H", "4e", 0.1407, 0.0254, 0.4405], ["H", "4e", 0.2216, 0.0824, 0.2062], ["H", "4e", 0.2403, 0.7444, 0.5588], ["H", "4e", 0.2145, 0.5063, 0.45], ["H", "4e", 0.2211, 0.1729, 0.5621], ["H", "4e", 0.3659, 0.1707, 0.0137], ["H", "4e", 0.4507, 0.1057, 0.689], ["P", "4e", 0.0802, 0.6733, 0.5385], ["O", "4e", 0.1398, 0.219, 0.9775], ["O", "4e", 0.2326, 0.6038, 0.6863], ["O", "4e", 0.2631, 0.1088, 0.604], ["O", "4e", 0.3427, 0.5882, 0.2093], ["O", "4e", 0.4891, 0.6394, 0.4804], ["N", "4e", 0.027, 0.5139, 0.8249]], "relaxed_in": "r²SCAN+rVV10", "starting_structure": "a measured one from the Crystallography Open Database"}, "values": {"r²SCAN_gap_without_the_coupling_eV": 5.49, "r²SCAN_gap_with_the_coupling_eV": 5.49, "valence_top_at": "near k = (0.25, 0.08, −0.17)", "conduction_bottom_at": "Γ", "valence_spin_splitting_meV": 0, "valence_spin_splitting_coefficient_α_eV_Å": 0, "conduction_spin_splitting_meV": 0, "conduction_spin_splitting_coefficient_α_eV_Å": 0}, "ground_state": {"method": "r²SCAN+rVV10", "program": "dft", "energy_above_hull_meV_per_atom": 162, "magnetic_order": "none"}, "notes_on_the_results": {"notes": ["Without the coupling, neither edge is a threefold level that lies clear of the other bands, so no split-off energy is given."]}, "run_times": {"this_property": ["r²SCAN single point, 2 runs (80 atoms): 23 s (18 k-points) and 49 s (60 k-points) on 16 vCPUs (Intel Xeon).", "r²SCAN single point with band energies, 3 runs (80 atoms, 18 k-points): from 26 s (bands at 15 k-points) to 29 s (bands at 35 k-points) on 16 vCPUs (Intel Xeon), summing to 84 s.", "r²SCAN+SOC single point with band energies (80 atoms, 18 k-points, with a search for the band edges over many further k-points): 59 s on 16 vCPUs (Intel Xeon).", "Together these used 57 vCPU-minutes."]}}